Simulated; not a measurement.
{"formula": "BiInS", "space_group": "C2/m", "property": "band gap under pressure", "method": {"name": "r²SCAN+rVV10, from cells of slightly less and more volume with the shape and atoms relaxed, at 0 K", "program": "dft", "known_error": "In our tests of r²SCAN on nine mostly stiff crystals without moments, the gap's dE/d ln V was on average 1.0 eV from the measured one and its dE/dP 7 meV per GPa, though a soft crystal's error per GPa can be many times that."}, "notes": ["Its molecules, chains or layers are only weakly bound to one another, so the modulus, and any slope per GPa, is rough.", "The remaining notes are on the crystal's structure and ground state.", "The ground state's two gaps alone don't show whether spin–orbit coupling has inverted the bands.", "Without spin–orbit coupling, the gap in r²SCAN+rVV10 of a compound of Pb, Bi or Po can be far wider than the real one, as it is in PbTe and Bi₂Te₃.", "With spin–orbit coupling a gap in r²SCAN+rVV10 is usually too narrow, unless the bands are inverted, so it needn't be nearer the real one than the gap without."], "caution": "Some of these results are doubtful; see the notes after them.", "values": {"gap_slope_with_pressure_meV_per_GPa": -143, "gap_slope_with_log_volume_eV": 2.42, "least_direct_gap_slope_with_log_volume_eV": 2.37, "hydrostatic_bulk_modulus_GPa": 16.9}, "structure": {"cell": {"a": 12.484, "b": 4.084, "c": 7.803, "beta": 115.59}, "sites": [["Bi", "4i", 0.1512, 0, 0.4435], ["In", "4i", 0.1706, 0, 0.0924], ["S", "4i", 0.3873, 0, 0.1292]], "relaxed_in": "r²SCAN+rVV10", "starting_structure": "a calculated one from the Alexandria database"}, "ground_state": {"method": "r²SCAN+rVV10", "program": "dft", "energy_above_hull_meV_per_atom": 50, "band_gap_eV": 0.74, "band_gap_with_spin_orbit_eV": 0.28, "magnetic_order": "none"}, "notes_on_the_results": {"notes": ["With 2% less and more volume (steps of 0.02 in ln V), and the shape and atoms relaxed, the pressure changes by +0.35 and −0.32 GPa, which is a bulk modulus of 16.9 GPa. Each 1% of volume changes a by 0.12%, b by 0.03% and c by 0.58%, and the angles too.", "The r²SCAN+rVV10 gap changes by −49 meV when squeezed and by +48 meV when stretched, so dE/d ln V is 2.42 eV and dE/dP is −143.2 meV per GPa.", "The least direct gap changes by −47 meV when squeezed and by +48 meV when stretched, so its dE/d ln V is 2.37 eV and its dE/dP is −139.9 meV per GPa.", "Spin–orbit coupling more than halves the gap in r²SCAN+rVV10, so these values, which leave it out, may be far off.", "The remaining notes are on the crystal's structure and ground state.", "The crystal lies 50 meV per atom above another structure of this formula, one built by analogy with a form of BiInTe, in space group Pnma."]}, "run_times": {"this_property": ["r²SCAN+rVV10 relaxation in a fixed cell, 9 runs (6 atoms, 240 k-points): from 7 s (1 step) to 46 s (5 steps) on 16 vCPUs, summing to 3.6 min.", "r²SCAN+rVV10 single point with band energies, 3 runs (6 atoms): from 9 s (144 k-points, bands at 63 k-points) to 16 s (120 k-points, bands at 64 k-points) on 4 vCPUs (AMD EPYC), summing to 34 s.", "Together these used 60 vCPU-minutes."]}}